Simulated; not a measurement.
{"formula": "Ca2AuGe3", "space_group": "Fddd", "property": "Mössbauer parameters", "of": {"nucleus": "197Au"}, "method": {"name": "r²SCAN", "program": "dft", "known_error": "Those of linear gold(I) were 11 to 38% too small, and those of square-planar gold(III) up to 1.9 mm/s off, most of all where the measured one is near zero."}, "notes": ["Spin–orbit coupling is left out, which can move the gradients at and beside Au. In our tests it moved some heavy elements' by next to nothing, and Bi's in Bi₂Se₃ by over half.", "The line was fitted to shifts from −1.47 to +2.45 mm/s, so one outside that range may be further off."], "values": {"sites": {"Au": {"isomer_shift_mm_per_s": null, "quadrupole_splitting_mm_per_s": 2.86, "Vzz_1e21_V_per_m2": 27.0, "asymmetry": 0.01, "Vzz_axis": "along c"}}}, "structure": {"origin_choice": 2, "cell": {"a": 8.483, "b": 14.685, "c": 17.429}, "sites": [["Ca", "16g", 0.125, 0.125, -0.0007], ["Ca", "16g", 0.125, 0.125, 0.5008], ["Au", "16f", 0.125, 0.2917, 0.125], ["Ge", "16f", 0.125, 0.4599, 0.125], ["Ge", "32h", 0.1228, 0.2923, 0.8692]], "relaxed_in": "r²SCAN", "starting_structure": "a calculated one from the Alexandria database"}, "ground_state": {"method": "r²SCAN", "program": "dft", "energy_above_hull_meV_per_atom": 4, "magnetic_order": "none"}, "notes_on_the_results": {"notes": ["The parameters are for atoms at rest. Velocities are for the γ ray of 77.3 keV. The splitting has the sign of eQVzz, for the ground level's tabulated quadrupole moment Q of +547 mb (Stone, IAEA, INDC(NDS)-0833, 2021).", "At Au the isomer shift comes out as +3.47 mm/s.", "By Löwdin's projections in the DFT code, Au's d orbitals hold 9.60 electrons, and dxy + dx²−y² − (dxz + dyz)/2 − dz² is −0.08, with z along the axis of Vzz. These counts move charge from anions to cations, so they compare only between sites with like neighbours, and to about 0.03 electron. A positive imbalance makes Vzz more positive, but uneven p orbitals, which aren't counted, often outweigh it.", "The isomer shift is against a source in Pt, from the density at the nucleus by a straight line that is fitted to the measured shifts of 12 sites. It misses those by nearly a fifth of their range, so the shift isn't given as a value."]}, "run_times": {"this_property": ["r²SCAN single point with electric field gradients (24 atoms, 384 k-points): 84 s on 16 vCPUs (Intel Xeon).", "r²SCAN single point with electric field gradients on a coarser k-mesh as a check (24 atoms, 180 k-points): 4.0 min on 4 vCPUs (Intel Xeon).", "r²SCAN single point (24 atoms, 180 k-points): 53 s on 16 vCPUs (Intel Xeon).", "Together these used 53 vCPU-minutes."]}}